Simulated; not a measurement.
{"formula": "In(IO3)3", "space_group": "R-3", "property": "lattice thermal conductivity", "of": {"temperature_K": 600}, "method": {"name": "the phonons' Boltzmann equation with three-phonon, four-phonon and isotope scattering, and wave-like tunnelling between branches, on forces from r²SCAN+rVV10", "program": "The DFT code, phono3py 4.13 and FourPhonon 1.3, with our own scripts for the force constants", "known_error": "In our tests near 300 K, some in PBEsol, crystals that were too anharmonic for this method or had imaginary modes came out at 0.3 to 4 times the measured value."}, "notes": ["An element's sites are numbered in the order in which the structure lists them.", "Wavevectors q are in the reciprocal axes of the conventional cell.", "The values leave out spin–orbit coupling.", "The remaining notes are on the crystal's structure and ground state.", "The gap in r²SCAN+rVV10 is typically 20 to 30% too narrow, by our tests."], "caution": "Some of these results are doubtful; see the notes after them.", "structure": {"cell": {"a": 9.715, "c": 14.076}, "sites": [["In", "6c", 0, 0, 0.1766], ["I", "18f", 0.0049, 0.2971, 0.5822], ["O", "18f", 0.0311, 0.1862, 0.2728], ["O", "18f", 0.0301, 0.7547, 0.5432], ["O", "18f", 0.0454, 0.201, 0.9086]], "relaxed_in": "r²SCAN+rVV10", "starting_structure": "a measured one from the Crystallography Open Database"}, "values": {"conductivity_W_per_m_K": null}, "ground_state": {"method": "r²SCAN+rVV10", "program": "dft", "energy_above_hull_meV_per_atom": 0, "magnetic_order": "none"}, "notes_on_the_results": {"notes": ["The conductivity isn't settled, since at 600 K the calculated widths of its phonons are on average 8.6% of their frequencies, and we trust this perturbation theory only up to 8%. The fitted force constants give no imaginary phonon.", "Much of the heat would pass by tunnelling between modes, which this method overestimates in a crystal of weakly bound layers, chains or molecules. The solution itself came to 0.90 W/(m K), as a mean over directions. That and the figures below may be far off, and count as no values. In our tests, crystals that were too anharmonic mostly came out at 0.4 to 0.9 times their measured conductivities, but CuI at 4 times. The force constants were fitted to the forces in 54 randomly displaced supercells, with Born charges found by perturbation theory with r²SCAN.", "By direction, the solution came to 1.10 W/(m K) in the plane of a and b, and 0.51 along c. The lowest isn't settled, since much of it is tunnelling between modes, which this method overestimates across weakly bound layers or chains.", "The heat capacity is 2.59 MJ/(m³ K). In displacements as large as classical thermal motion's, the cubic forces are 22% of the harmonic ones. The strongest bonds set that figure, which says little of a loosely held atom. Over all the modes, most of which carry little heat, the phonons' widths are on average 8.6% of their frequencies. Four-phonon collisions make 35% of the scattering of those that carry the heat.", "Half of the heat is carried by phonons below 39 cm⁻¹, and nine tenths below 166, in a spectrum that reaches 857 and whose widest gap runs from 436 to 693. Half is carried by free paths of over 2.8 nm, in modes that hold 0.96% of the heat capacity. Half is carried by phonons that are faster than 1.6 km/s, and half by those that live longer than 1.6 ps. These medians follow whichever modes still carry the heat, so more scattering can raise them.", "By frequency, in steps of 50 cm⁻¹ from zero, the shares of the heat are 59, 19, 9, 4, 1, 1, 1 and 2%, with 4% above 400. By branch, counted from the lowest at each wavevector, the first 6 carry 17, 27, 17, 3, 4 and 3%, and the other 72 together 27%.", "These are the 8 modes with the largest shares of the heat on this mesh of 225 wavevectors, each with its number of equivalent wavevectors, its frequency, speed and lifetime, and their joint share: branch 2 at q = (1/5, 0, 0), ×6, 20 cm⁻¹, 2.6 km/s, 5.7 ps, 5.6%; branch 3 at q = (0, 1/5, 1/3), ×6, 40 cm⁻¹, 3.5 km/s, 3.3 ps, 5.4%; branch 3 at q = (1/5, 0, 0), ×6, 30 cm⁻¹, 3.6 km/s, 2.2 ps, 4.4%; branch 1 at q = (0, 1/5, 1/3), ×6, 18 cm⁻¹, 2.3 km/s, 6.0 ps, 4.3%; branch 1 at q = (1/5, 0, 1/3), ×6, 20 cm⁻¹, 2.5 km/s, 4.4 ps, 3.8%; branch 2 at q = (1/5, 1/5, 0), ×6, 31 cm⁻¹, 2.9 km/s, 3.9 ps, 3.7%; branch 1 at q = (1/5, 0, 0), ×6, 10 cm⁻¹, 1.4 km/s, 10 ps, 3.0%; branch 2 at q = (2/5, −1/5, 1/3), ×6, 28 cm⁻¹, 2.4 km/s, 4.1 ps, 2.5%. The modes nearest Γ also stand for the longer waves that the mesh misses, so their shares, and those of the lowest frequencies, depend on the mesh. The four-phonon rates are sampled at random, so the lifetime and share of a mode that is scattered mostly that way can be far off.", "It would be 27% higher without four-phonon scattering, the same with one isotope of each element, and the same by relaxation times. Tunnelling between modes gives 63% of it, or 0.57 W/(m K), which is left out of the shares of the heat above. Our own correction for the longest sound waves, which phono3py's mesh samples poorly, gives 5% of the conductivity. In grains of 100 nm, whose walls scatter every phonon, it is 0.88 W/(m K), or 98% as much. That includes 0.57 W/(m K) of tunnelling, which was calculated again with the walls' scattering added to the modes' widths. Of the heat in those grains, tunnelling aside, half is carried below 41 cm⁻¹ and nine tenths below 171, and the lowest three branches carry 60%. Tunnelling isn't calculated again for the mean values without four-phonon scattering and with one isotope of each element, but is held at 0.57 W/(m K).", "By the fitted force constants, the lowest optical mode at Γ is 64 cm⁻¹, with 70% of its kinetic energy on I and 25% on O (19% on O2); and the lowest mode of the waves that double the cell, at q = (1/2, 0, 1/2), is 28 cm⁻¹, with 71% of its kinetic energy on I and 23% on O (17% on O2). Under 40 cm⁻¹ the fit can be off by tens of cm⁻¹, and can hide a weak instability. A mode can be low because its atoms are heavy, so these shares needn't show which atom is held most loosely.", "At 600 K its phonons are strongly damped. Heat then also shifts their frequencies, which is left out, and can change the value by a third or more.", "A separate calculation of its harmonic spectrum, by frozen waves, found no imaginary mode at its own wavevectors."]}, "run_times": {"this_property": ["Drawing of randomly displaced supercells: 2 s on 4 vCPUs (AMD EPYC).", "r²SCAN+rVV10 single point, 58 runs: from 11 s (78 atoms, 4 k-points) to 30 s (130 atoms, 4 k-points) on 16 vCPUs, summing to 18 min.", "r²SCAN DFPT permittivity and Born charges with their ground state (26 atoms, 32 k-points, further k-points of its own for the field's response): 17 s on 16 vCPUs (AMD EPYC).", "phono3py and FourPhonon, phonon Boltzmann transport with three-phonon scattering and randomly sampled four-phonon processes, after a fit of force constants to given forces (26 atoms, 225 three-phonon q-points): 6.2 min on 16 vCPUs (AMD EPYC).", "Together these used 6.4 vCPU-hours."]}}